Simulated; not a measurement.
{"formula": "Ta2Pt3S8", "space_group": "Pbam", "property": "pair of antisites", "of": {"defect": "Pt and Ta on each other's sites", "charge": 0}, "method": {"name": "r²SCAN supercell, relaxed in a fixed cell", "program": "dft", "known_error": "It wasn't checked against measurement; in our tests larger cells changed it by up to 0.52 eV, and may change it by more where the two atoms aren't neighbours or leave their sites."}, "notes": ["Two nearby atoms of unlike elements, from among Pt and Ta, were exchanged in a supercell of 78 atoms that repeats every 10.4 Å, and all atoms were relaxed in the fixed cell.", "Only the neutral defect was calculated, though in a crystal with a gap a charged one may cost less.", "An element's sites are numbered in the order in which the structure lists them.", "The values leave out spin–orbit coupling."], "values": {"energy_to_exchange_two_nearby_atoms_eV": 2.66}, "structure": {"cell": {"a": 10.618, "b": 14.634, "c": 3.46}, "sites": [["Pt", "2a", 0, 0, 0], ["Pt", "4g", 0.1416, 0.2751, 0], ["Ta", "4h", 0.199, 0.8761, 0.5], ["S", "4g", 0.0321, 0.8427, 0], ["S", "4g", 0.2204, 0.9982, 0], ["S", "4h", 0.0703, 0.372, 0.5], ["S", "4h", 0.2362, 0.7107, 0.5]], "relaxed_in": "r²SCAN", "starting_structure": "a calculated one from the Materials Project"}, "ground_state": {"method": "r²SCAN", "program": "dft", "energy_above_hull_meV_per_atom": 0, "magnetic_order": "none"}, "notes_on_the_results": {"notes": ["The cheapest pair is Pt2–Ta (2.83 Å), whose exchange takes 2.66 eV.", "The mean distance to the atoms that were nearest to each site goes from 2.39 to 2.43 Å with Ta on Pt2's site (5 S, which end at 2.25 to 2.59 Å) and from 2.49 to 2.70 Å with Pt on Ta's site (6 S, which end at 2.34 to 3.47 Å). Those atoms are each site's nearest before the swap, and needn't be so afterwards. The only distance that shortens by 0.4 Å or more, to under 3.6 Å, is Pt–Ta, from 3.46 to 2.97 Å. One Pt atom moves by 0.7 Å.", "The crystal's gap in r²SCAN is 0.89 eV, and the swap leaves no level deep in it, and no free electrons or holes.", "A learned potential (PET-OMat) gave DFT its first guess. It also pushed the atoms around this pair to look for other minima, and the lowest that it reached in that way led DFT to a higher form. Also relaxed: Pt2–Ta (2.83 Å) from a pushed guess, 0.63 eV higher. A further pair was relaxed only with that potential, which puts Pt1–Ta (3.28 Å) higher, though it can misrank them.", "The remaining notes are on the crystal's structure and ground state.", "At its size, the gap in r²SCAN is typically 20 to 40% too narrow, by our tests, and can be under half the real one."]}, "run_times": {"this_property": ["The learned potential PET-OMat, relaxations of a supercell with an antisite pair (78 atoms, 2 defect positions): 65 s on 16 vCPUs (AMD EPYC).", "r²SCAN relaxation in a fixed cell, 3 runs (78 atoms, 8 k-points): from 57 s (5 steps) to 75 s (8 steps) on 16 vCPUs (AMD EPYC), summing to 3.3 min.", "r²SCAN single point, 6 runs: from 12 s (26 atoms, 72 k-points) to 84 s (78 atoms, 24 k-points) on 16 vCPUs (AMD EPYC), summing to 5.7 min.", "Together these used 2.7 vCPU-hours.", "Its runs, timed or not, include those on the perfect crystal."]}}